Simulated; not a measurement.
{"formula": "Ta3Zn4", "space_group": "I4/mmm", "property": "electric field gradients and quadrupole couplings", "method": {"name": "r²SCAN", "program": "dft", "known_error": "In our tests on 74 crystals, 83 quadrupole couplings of various elements lay typically 10% from the measured ones, and within 25% four times in five, though small ones can be far off."}, "notes": ["The gradients are for atoms at rest. Vzz is the tensor's principal value of largest size. A coupling is the size of eQVzz/h, for the isotope's tabulated quadrupole moment Q (Stone, IAEA, INDC(NDS)-0833, 2021). A site's number counts its element's sites in the structure's order.", "Spin–orbit coupling is left out, which can move the gradients at and beside Ta. In our tests it moved some heavy elements' by next to nothing, and Bi's in Bi₂Se₃ by over half."], "caution": "Some of these results are doubtful; see the notes after them.", "values": {"sites": {"Ta1": {"Vzz_1e21_V_per_m2": 19.7, "asymmetry": 0.0, "isotope": "181Ta", "quadrupole_coupling_size_MHz": 1509, "highest_NQR_line_MHz": 323}, "Ta2": {"Vzz_1e21_V_per_m2": 4.52, "asymmetry": 0.0, "isotope": "181Ta", "quadrupole_coupling_size_MHz": 347, "highest_NQR_line_MHz": 74.3}, "Zn1": {"Vzz_1e21_V_per_m2": -1.22, "asymmetry": 0.0, "Vzz_axis": "along c", "isotope": "67Zn", "quadrupole_coupling_size_MHz": 3.61, "highest_NQR_line_MHz": 1.08}, "Zn2": {"Vzz_1e21_V_per_m2": -1.72, "asymmetry": 0.0, "Vzz_axis": "along c", "isotope": "67Zn", "quadrupole_coupling_size_MHz": 5.09, "highest_NQR_line_MHz": 1.53}}}, "structure": {"cell": {"a": 2.82, "c": 27.36}, "sites": [["Ta", "2a", 0, 0, 0], ["Ta", "4e", 0, 0, 0.2933], ["Zn", "4e", 0, 0, 0.1344], ["Zn", "4e", 0, 0, 0.4277]], "relaxed_in": "r²SCAN", "starting_structure": "a calculated one from the Alexandria database"}, "ground_state": {"method": "r²SCAN", "program": "dft", "energy_above_hull_meV_per_atom": 119, "magnetic_order": "none"}, "notes_on_the_results": {"notes": ["At Ta1 and Ta2, a coarser mesh of k-points may change the gradient by up to a quarter, or by 0.04 × 10²¹ V/m² where it is small."]}, "run_times": {"this_property": ["r²SCAN single point with electric field gradients (7 atoms, 3,872 k-points): 22 s on 16 vCPUs (Intel Xeon).", "r²SCAN single point with electric field gradients (7 atoms, 2,048 k-points): 54 s on 4 vCPUs (Intel Xeon).", "Together these used 9.5 vCPU-minutes."]}}